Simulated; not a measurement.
{"formula": "LiRh", "space_group": "P-6m2", "property": "orbital make-up of the electronic states", "method": {"name": "r²SCAN, with Löwdin's projections of the states", "program": "our DFT code", "known_error": "In our tests on 61 crystals, our DFT code and VASP agreed within 0.05 eV on a centre and 1 point on a share nine times in ten, but another choice of orbitals often changes a share by 10 to 60% of itself, and typically moves a centre by 0.1 eV, or by 0.3 for an early metal's d and 0.7 for a metal's p."}, "notes": ["Our DFT code projects the states on free atoms' orbitals, made orthogonal by Löwdin's method, and our own script averages over energy, so counts and shares are approximate.", "A shell's centre is the mean energy of the middle 80% of its filled states, over all its element's atoms, and its marks are the means around their 10% and 90% points. Its count includes its share of the bonds, so a formally empty shell has one too.", "Energies are from the Fermi level, and states are counted down to −12 eV. A shell may have gaps between its marks, so its centre is a mean and needn't be a level. Weight in a distant band can pull a mark far out, and the centre too.", "Densities of states are of both spins, and are converged to about 5%, except beside narrow peaks and in dips. Those at the Fermi level are averaged over about 0.1 eV, so beside a steep edge they take in its tail.", "The rest of the states lies in shells that aren't named, such as most elements' outer s, or in no orbital, as between the atoms. Most metals' empty p shells aren't projected on, so their neighbours' counts and shares take in part of that weight."], "caution": "The crystal's structure or ground state is in some doubt; see the notes after the results.", "values": {"filled_shells": {"Rh 4d": {"electrons_per_atom": 8.4, "centre_eV": -2.31, "lower_mark_eV": -4.2, "upper_mark_eV": -0.5}}, "states_at_the_fermi_level_per_eV_per_atom": 0.54, "mean_states_per_eV_per_atom_in_ranges_from_the_fermi_level": {"−1.5 to 0 eV": 0.98, "−0.3 to 0 eV": 0.81, "0 to 0.3 eV": 0.53, "0 to 1.5 eV": 0.41}, "shares_at_the_fermi_level_percent": {"Rh 4d": 88, "the rest": 12}, "states_at_the_fermi_level_per_eV_per_atom_of_its_element": {"Rh 4d": 0.94}}, "structure": {"cell": {"a": 2.646, "c": 4.328}, "sites": [["Li", "1a", 0, 0, 0], ["Rh", "1d", "1/3", "2/3", 0.5]], "relaxed_in": "r²SCAN", "starting_structure": "a calculated one from the Materials Project"}, "ground_state": {"method": "r²SCAN", "program": "our DFT code", "energy_above_hull_meV_per_atom": 0, "magnetic_order": "antiferromagnetic", "kind_of_order_is_decided_in_this_method": false}, "notes_on_the_results": {"notes": ["Within 1.5 eV of the Fermi level the density of states, per eV and atom and averaged over about 0.1 eV, is highest (1.26) at −0.85 eV. Within 1.5 eV of the Fermi level it is lowest (0.33) at +0.75 eV.", "The remaining notes are on the crystal's structure and ground state.", "The magnetic order is undecided, since the lowest states are too close to rank with confidence. DFT often gives a metal weak moments that the real one lacks, so this one's may not be real.", "The ground state leaves out spin–orbit coupling, which is strong on Rh, and can change or remove the moments, and with them the order and any gap."]}, "run_times": {"this_property": ["Our DFT code, r²SCAN single point with density of states (4 atoms, 900 k-points, 6,272-point k-mesh for the density of states, spin-polarised): 22 s on 4 vCPUs (AMD EPYC)."]}}